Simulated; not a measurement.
{"formula": "Y6Pt13Al4", "space_group": "Im-3m", "property": "plasma frequency and Fermi velocity", "method": {"name": "r²SCAN", "program": "The DFT code and BoltzTraP2 26.3.1", "known_error": "In our tests on 28 metals, its plasma frequencies missed the measured ones by 13% in the median and were mostly too high, most of all in the magnets Fe and FeSn, at 1.7 and 2.6 times the measured."}, "notes": ["BoltzTraP2 interpolated the bands from 29 irreducible k-points. The sums over the Fermi surface are at 300 K, without spin–orbit coupling. The plasma frequency is Drude's, unscreened. All electrons are taken to have one mean free path λ, which isn't calculated. Correlations that make electrons heavier are left out."], "structure": {"cell": {"a": 9.486}, "sites": [["Y", "12e", 0.3005, 0, 0], ["Pt", "2a", 0, 0, 0], ["Pt", "24h", 0, 0.3204, 0.3204], ["Al", "8c", 0.25, 0.25, 0.25]], "relaxed_in": "r²SCAN", "starting_structure": "a measured one from the Crystallography Open Database"}, "values": {"plasma_frequency_eV": 2.79, "rms_fermi_velocity_1e5_m_per_s": 4.55, "resistivity_times_mean_free_path_1e-16_ohm_m2": 30.4}, "ground_state": {"method": "r²SCAN", "program": "dft", "energy_above_hull_meV_per_atom": 0, "magnetic_order": "none"}, "notes_on_the_results": {"notes": ["On their own k-mesh, these sums have 0.27 states per eV and atom at the Fermi level."]}, "run_times": {"this_property": ["r²SCAN single point with band energies, 3 runs (23 atoms, 5×5×5 k-mesh): from 9 s (bands at 16 k-points) to 61 s (bands at 320 k-points) on 16 vCPUs (AMD EPYC), summing to 83 s.", "BoltzTraP2, band interpolation and Boltzmann transport, 2 runs (23 atoms, 9 bands): 3 s (16 irreducible k-points) and 4 s (29 irreducible k-points) on 4 vCPUs (Intel Xeon).", "Together these used 23 vCPU-minutes."]}}